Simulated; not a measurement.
{"material": "P4₁2₁2 SiO₂(100) on Fm-3m Ag(110)", "what": "A dielectric film's permittivity, and the inverse capacitance of its ideal interface, calculated in r²SCAN+rVV10", "check_against_measurements": "The interface capacitance from this method failed its check against measurements, so it is only an ideal, abrupt interface's and shouldn't be taken for a real device's. On six measured capacitors it did worse than guessing, being about 60 m²/F too low for two of amorphous Al₂O₃, for which sapphire stood in, and from 7 too low to 9 too high for the others. The permittivities were far better than guessing, but also missed the bars that were set beforehand: the static one through a few crystals with soft modes, and the electronic one narrowly.", "cell": {"method": "Both lattices are from r²SCAN+rVV10 in VASP, and the electrode is strained to fit the film. This is the pair's smallest fit, whose faces needn't be those that would grow. The learned potential PET-MAD, with D3's dispersion, relaxed 32 placings and chose the endings and how the two lie. r²SCAN+rVV10 in our DFT code then relaxed the stack to 0.01 eV/Å, within any symmetry that it nearly had, and with the electrode's last 3 Å held where that potential left it. The DFT runs have no spin. It wasn't searched for unstable modes, and nothing tests whether the two would react.", "film": {"bulk_lattice_lengths_A": [4.954, 4.954, 6.855], "atoms": 60, "thickness_between_outer_atoms_A": 23.2, "plane_at_the_interface_before_relaxing": "1 Si and 1 O"}, "electrode": {"bulk_lattice_lengths_A": [4.083, 4.083, 4.083], "atoms": 21, "thickness_between_outer_atoms_A": 8.9, "plane_at_the_interface_before_relaxing": "3 Ag", "strain_in_the_plane": "−0.9% and −3.1%"}, "shortest_distance_across": "2.20 Å, from the electrode's Ag to the film's O"}, "with_frozen_ions": {"method": "r²SCAN+rVV10, with electrons and then holes drawn in by a charged sheet over the film. The ions are frozen.", "program": "our DFT code", "no_value": "The gate changed the filling of the film's own levels by more than our limit, which is 2% of the added carriers, with both electrons and holes. That says nothing of a real stack's leakage, since this functional's gaps are too narrow and the levels may belong to the film's cut faces."}, "bulk_crystal": {"method": "The dielectric response of the film's bulk crystal in r²SCAN+rVV10, along the film's normal, at 0 K and in a fixed cell", "program": "our DFT code", "known_error": "Against measurements, the electronic value was 5% too high on average (41 crystals). The static one was a median of 5% off (43), but up to 60% too high where a mode is soft, and over three times too high in rutile.", "pressure_at_this_lattice_GPa": -0.6, "static_permittivity": 4.1, "electronic_permittivity": 2.25}, "structure": {"about": "As relaxed above. The first 60 atoms are the film's.", "cell_in_the_plane_A": [[4.954, 0.0], [0.0, 6.855]], "symbols": "O Si O O Si O O Si O O Si O O Si O O Si O O Si O O Si O O Si O O Si O O Si O O Si O O Si O O Si O O Si O O Si O O Si O O Si O O Si O O Si O Ag Ag Ag Ag Ag Ag Ag Ag Ag Ag Ag Ag Ag Ag Ag Ag Ag Ag Ag Ag Ag", "positions_A": "0.92 3.55 39.58; 3.90 6.59 38.93; 0.46 6.28 39.12; 2.87 5.47 39.16; 1.34 4.83 38.87; 3.47 1.19 38.52; 1.28 4.76 37.21; 3.32 1.74 36.98; 1.80 2.14 36.69; 4.28 2.99 36.68; 0.86 3.43 36.40; 3.73 0.41 36.14; 0.99 3.81 34.83; 3.87 -0.03 34.58; 0.44 6.38 34.30; 2.91 5.56 34.27; 1.39 5.12 33.97; 3.49 1.26 33.69; 1.24 4.71 32.41; 3.33 1.70 32.14; 1.81 2.15 31.88; 4.29 2.97 31.82; 0.86 3.41 31.54; 3.70 0.42 31.24; 1.02 3.83 29.99; 3.87 -0.02 29.69; 0.44 6.39 29.44; 2.92 5.57 29.36; 1.39 5.13 29.10; 3.51 1.27 28.79; 1.22 4.70 27.55; 3.33 1.70 27.24; 1.80 2.15 26.99; 4.28 2.96 26.90; 0.85 3.41 26.65; 3.69 0.40 26.35; 1.04 3.84 25.10; 3.87 -0.02 24.80; 0.44 6.39 24.55; 2.92 5.58 24.44; 1.39 5.13 24.20; 3.52 1.29 23.91; 1.20 4.69 22.66; 3.32 1.70 22.36; 1.79 2.14 22.12; 4.27 2.95 21.98; 0.85 3.40 21.75; 3.67 0.39 21.48; 1.06 3.83 20.21; 3.90 6.81 19.94; 0.49 6.39 19.75; 2.97 5.54 19.58; 1.42 5.14 19.34; 3.54 1.23 19.03; 1.19 4.78 17.78; 3.27 1.73 17.51; 1.70 2.18 17.46; 4.16 3.10 17.31; 0.77 3.42 16.99; 3.65 0.65 16.41; 3.16 6.10 6.00; 0.68 6.10 7.38; 3.16 6.10 8.89; 0.68 6.10 10.35; 3.16 6.10 11.89; 0.67 6.11 13.30; 3.10 6.04 14.87; 4.81 1.53 6.00; 2.33 1.53 7.38; 4.81 1.53 8.89; 2.34 1.52 10.35; 4.80 1.54 11.86; 2.34 1.51 13.30; 4.87 1.53 14.75; 1.51 3.81 6.00; 3.98 3.81 7.38; 1.51 3.81 8.89; 3.99 3.82 10.35; 1.51 3.81 11.80; 3.94 3.83 13.32; 1.45 3.83 14.66"}, "run_times": ["structure search with the learned potential PET-MAD and D3 (81 atoms): 294 s on 16 vCPUs (AMD EPYC).", "r²SCAN+rVV10 relaxation of the stack in our DFT code (81 atoms): 634 s on 16 vCPUs (AMD EPYC).", "r²SCAN+rVV10 gating of the stack with frozen ions in our DFT code, 2 runs (81 atoms): 343 to 374 s each on 16 vCPUs (AMD EPYC).", "r²SCAN+rVV10 dielectric response of the bulk crystal in our DFT code (12 atoms): 39 s on 16 vCPUs (AMD EPYC)."]}